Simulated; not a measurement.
{"fragment": "NbH3Cp2", "formula": "NbC10H13", "covered_by": "I*, 10 in the cell, or 4.9 a nm²", "abbreviations": {"Cp": "cyclopentadienyl, C5H5"}, "face": "NbSi₂(10-12)", "about": "Part of a network of reactions for the thermal atomic layer deposition of NbSi2 on itself. The slab was cut from the crystal at rev-vdW-DF2's lattice (a = 4.810, c = 6.607 Å), and is 7.6 Å thick, with its lowest 52% of atoms held and Si outermost. In rev-vdW-DF2 it had the lowest surface energy, by only 1 to 3%, of 24 endings of 6 low-index faces that aren't polar, each in its smallest cell, at chemical potentials midway between those of the film's equilibria with its two neighbouring solids. In rev-vdW-DF2's tests of this slab with Cl, CO and an adatom, a finer k-mesh than the energies' moved an energy of adsorption by up to 0.006 eV (0.5%), a wider cell (where the site was the same) by 0.01 eV (1.0%), and more held layers by 0.03 eV (2.5%), where the percentages are of those energies' mean size.", "method": "Plane-wave PAW DFT in our DFT code. rev-vdW-DF2 made the structures and vibrations, from starts that learned potentials proposed, and r²SCAN+rVV10, optB88-vdW and RPBE are single points on those structures. optB88-vdW is close kin to rev-vdW-DF2, so their agreement shows little. RPBE has no dispersion, so it binds large fragments too weakly, to the slab and to each other. A star marks what is adsorbed. Energies are electronic, with no zero-point energy unless they say so. PET-MAD ran with D3 dispersion. The slab is Nb36Si80, with its lowest 60 atoms held, in a cell of 2.05 nm² by 27.5 Å, with a dipole correction. Its k-mesh is 2×2 shifted for structures and 2×2 shifted for energies, which are extrapolated from a Gaussian smearing of 0.2 eV. Each energy had a search for lower electronic states. rev-vdW-DF2's also tested for a magnet, and the other methods have spin only where it found one. In a bond or a structure the slab's atoms are marked (s) and the layer's (l), and z is from the slab's highest atom under the layer alone. Atoms count as bonded within 1.22 times the sum of their covalent radii plus 0.1 Å, and hollows of different stacking aren't told apart. Wavenumbers are with the slab held still, so by the reduced mass the stretch of a bond to one of its atoms is too low, by up to about half where that atom is much the lighter. The layer is held still too, so the stretch of a heavy atom's bond to one of its light atoms can be several times too low. The layer's copies are spectators, and whatever the equation names is added to them. Every structure has that same count, which stay whole on the slab but are arranged anew, and its energy is taken against the layer alone, as its own search arranged it, which needn't be the lowest way. What is added can squeeze the spectators into the rest of a small cell, which can cost more than on a wide face at this coverage. Only a metal atom that is added, bare or in a complex, may bond to spectators, and not if one of its ligands is their like. Any other bond to one counts as another species, and so as another step. Whether such a layer would form, or last at a process's temperature, isn't tested here.", "the_layer_alone_in_rev-vdW-DF2": {"copies_by_their_bonds": {"I to 1 Nb and 1 Si": 8, "I to 1 Si": 2}}, "known_errors": ["Against 9 binding energies of H, O and small molecules on Ru, Rh and Ir, derived from measurements, the mean absolute error was 0.33 eV (29% of the mean size) in rev-vdW-DF2, 0.49 (43%) in r²SCAN+rVV10, 0.33 (29%) in optB88-vdW and 0.29 (25%) in RPBE. In rev-vdW-DF2, all of them were too strong. RPBE's error is mostly that of NH₃ and two alkanes, which it binds too weakly or not at all. In rev-vdW-DF2, 7 differences between them of over 0.2 eV (0.61 on average) were 25% off, and 100% had the right sign. So rev-vdW-DF2 missed our pass mark (0.2 eV and 25%, with differences under 50% off and 85% right in sign). Trends between faces are barely tested. No measured case had a halogen, a precursor or a large ligand, or was on Mo or a compound.", "In all 26 whole reactions that were checked against tabulated enthalpies (of metal halides, carbonyls and RuO₄), all four methods put the way from the gaseous precursor to the film too far uphill, by a mean 1.6 to 1.9 eV a molecule (47% to 57% of the mean size). Their spread doesn't show this error, and how it's shared among the steps is unknown.", "That check is of clean faces. Among spectators only two values were checked, water's binding among O on Ru and CO's barrier to burning among O on Rh (with 0.44 of a layer, against the measured 0.5), and the mean absolute error was 0.18 eV (20% of the mean size) in rev-vdW-DF2, 0.33 (37%) in r²SCAN+rVV10, 0.18 (21%) in optB88-vdW and 0.27 (30%) in RPBE. These are too few for a pass.", "A lower arrangement may exist. A fragment that is no step's reactant has seldom had such a start.", "Of 161 random states and tops on covered faces, a search twice as long from another seed found one lower by over 0.1 eV for 29 (18%), by 1.12 eV at most, and only a higher one for 25. It found one for 1 of the 2 that had none.", "In 14 random cases with no spin in the narrower cells, VASP's r²SCAN+rVV10 gave the saddles' heights over their two ends within 0.008 eV of this program's on average (1.0% of their mean size), and 0.04 eV at worst."], "search": "The learned potential PET-MAD relaxed 56 starts, and then 32 changes to the lowest. The starts were docked on the surface, as PET-MAD doesn't keep the free molecule whole. One more had DFT's state on the clean face, held while the spectators settled. One more lay on top of the layer, with its bonds held until DFT took over. Some were set aside, as it broke up (26 starts); a spectator rose out of contact with the slab (1 start). Another learned potential relaxed the lowest again. DFT relaxed 7 of the proposed structures.", "reaction": "NbH3Cp2(g) → NbH3Cp2*", "its_energy_eV": {"covered": {"rev-vdW-DF2": -1.11, "r²SCAN+rVV10": -1.19, "optB88-vdW": -1.28, "RPBE": 0.47, "range": "1.75 eV, 173% of their mean size (0.17 eV without RPBE)", "signs": "differ, but only by RPBE's"}, "clean": {"rev-vdW-DF2": -1.51, "r²SCAN+rVV10": -1.64, "optB88-vdW": -1.54, "RPBE": -0.16}}, "rise_from_the_clean_face_eV": {"rev-vdW-DF2": 0.4, "r²SCAN+rVV10": 0.45, "optB88-vdW": 0.26, "RPBE": 0.62, "range": "0.36 eV, 83% of their mean size (0.19 eV without RPBE)", "signs": "agree"}, "in_rev-vdW-DF2": {"bonded": "H to 1 Si", "bonded_on_the_clean_face": "H to 1 Si; H to 1 Nb", "bonds_to_the_slab_Å": {"H24–Si(s)": [1.73]}, "own_bonds_Å": {"Nb1–C2": 2.39, "Nb1–C4": 2.41, "C2–C4": 1.42, "Nb1–C6": 2.38, "C4–C6": 1.42, "Nb1–C8": 2.38, "C6–C8": 1.43, "Nb1–C10": 2.4, "C2–C10": 1.43, "C8–C10": 1.42, "Nb1–C12": 2.37, "Nb1–C14": 2.39, "C12–C14": 1.42, "Nb1–C16": 2.38, "C14–C16": 1.43, "Nb1–C18": 2.4, "C16–C18": 1.42, "Nb1–C20": 2.38, "C12–C20": 1.43, "C18–C20": 1.42, "Nb1–H22": 1.75, "Nb1–H23": 1.74, "Nb1–H24": 1.95}, "bader_charge_e": 0.0, "bader_charges_e": {"Nb1": 1.68, "C2": -0.14, "C4": -0.11, "C6": -0.15, "C8": -0.15, "C10": -0.11, "C12": -0.15, "C14": -0.12, "C16": -0.13, "C18": -0.1, "C20": -0.15}, "work_function_eV": {"the_layer_alone": 4.66, "with_it": 3.86}, "wavenumbers_cm-1": "41 48 57 64 70 87 100 140 155 302 309 349 367 368 393 418 587 601 603 604 613 701 737 746 798 813 815 816 824 826 828 830 832 838 887 897 909 913 915 995 998 1008 1010 1048 1050 1053 1056 1116 1116 1243 1245 1354 1355 1357 1360 1371 1414 1415 1420 1422 1764 1806 3125 3136 3137 3139 3146 3149 3154 3157 3164 3169", "to_the_nearest_spectators_Å": ["H23–I(l) 2.74", "H22–I(l) 2.83", "H3–I(l) 2.97"], "structure_Å": "Nb1 0.00 0.00 3.56; C2 0.91 2.13 2.98; H3 0.74 2.54 1.98; C4 2.01 1.31 3.37; H5 2.84 1.02 2.73; C6 1.83 0.97 4.73; H7 2.50 0.36 5.33; C8 0.64 1.61 5.20; H9 0.24 1.56 6.21; C10 0.08 2.33 4.12; H11 -0.82 2.94 4.14; C12 0.20 -1.76 5.14; H13 1.03 -1.78 5.84; C14 0.20 -2.36 3.85; H15 1.01 -2.93 3.40; C16 -1.07 -2.11 3.26; H17 -1.39 -2.42 2.27; C18 -1.87 -1.38 4.19; H19 -2.90 -1.07 4.03; C20 -1.07 -1.15 5.34; H21 -1.39 -0.61 6.24; H22 -1.53 0.78 3.20; H23 1.13 -0.69 2.43; H24 -0.50 -0.01 1.68; Si(s) -0.81 0.08 -0.02; I(l) 3.52 -1.53 1.38; I(l) -3.98 1.12 1.82; I(l) -0.88 5.01 1.78"}, "doubts": ["Some of these results are doubtful; see the notes after them."], "notes_on_the_results": {"doubts": ["NbH3Cp2*, with the layer, moves an atom of the slab by about 0.81 Å, so it doesn't simply lie on the face as that was cut."]}, "run_times": ["a search for a fragment's layers with the learned potential PET-MAD (136 atoms): 3,029 s on 16 vCPUs (AMD EPYC).", "anneals by molecular dynamics, and relaxations with a learned potential, and not DFT (126 atoms): 112 s on one shared H100.", "relaxations with a learned potential, and not DFT, 2 runs (126 to 150 atoms): 1 to 3 s each on one shared H100.", "rev-vdW-DF2 relaxation of a slab in our DFT code, 11 runs (126 to 150 atoms): 146 to 1,112 s each on 16 vCPUs (AMD EPYC, Intel Xeon).", "rev-vdW-DF2 single point on a slab in our DFT code, with a search for lower electronic states, 4 runs (126 to 150 atoms): 123 to 931 s each on 16 vCPUs (AMD EPYC, Intel Xeon).", "a search for a fragment's poses with the learned potential PET-MAD (140 atoms): 2,262 s on 16 vCPUs (AMD EPYC).", "a search for a fragment's poses among spectators with the learned potential PET-MAD, 2 runs (150 atoms): 715 to 1,689 s each on 16 vCPUs (AMD EPYC).", "a search for spectators' places around a held fragment with the learned potential PET-MAD (150 atoms): 549 s on 16 vCPUs (Intel Xeon).", "r²SCAN+rVV10 single point on a slab in our DFT code, with a search for lower electronic states, 2 runs (126 to 150 atoms): 212 to 297 s each on 16 vCPUs (AMD EPYC, Intel Xeon).", "optB88-vdW single point on a slab in our DFT code, with a search for lower electronic states, 2 runs (126 to 150 atoms): 75 to 79 s each on 16 vCPUs (AMD EPYC).", "RPBE single point on a slab in our DFT code, with a search for lower electronic states, 2 runs (126 to 150 atoms): 57 to 136 s each on 16 vCPUs (AMD EPYC, Intel Xeon).", "rev-vdW-DF2 force constants of an adsorbate by finite differences in our DFT code, 4 runs (150 atoms): 1,257 to 3,683 s each on 16 vCPUs (AMD EPYC, Intel Xeon)."]}